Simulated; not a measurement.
{"formula": "CaLaSb4", "space_group": "Cmmm", "property": "surface energy and work function", "of": {"face": "(1 1 0)", "termination": "half a plane of LaSb2, with CaSb2 at 2.65 Å beneath it as cut"}, "method": {"name": "r²SCAN+rVV10 on a slab", "program": "dft", "known_error": "In our r²SCAN tests, work functions were 0.2 eV too low on average and up to 0.7 (37 faces of 16 crystals), and five elements' mean surface energies within 21% of measurement; compounds' are untested."}, "notes": ["The surface stress is rough: in our test on one face of a metal, it went from 0.8 to 1.9 N/m with the mesh and the thickness.", "The cut leaves half of one plane on each side, and a face that ends in a whole plane can have very different values.", "The cut breaks 8.1 Sb–Sb (3.06 to 3.17 Å), 5.4 Ca–Sb (3.27 Å) and 5.4 La–Sb (3.34 Å) bonds per nm², for the two new faces together.", "The slab is bare and stoichiometric. A learned potential (PET-OMat) chose its cut and starting positions, from which r²SCAN+rVV10 relaxed it. A reconstruction may have been missed, and no other thickness was tried.", "The values leave out spin–orbit coupling."], "caution": "Some of these results are doubtful; see the notes after them.", "values": {"surface_energy_J_per_m2": 0.61, "work_function_eV": 3.87, "tensile_surface_stress_averaged_over_directions_N_per_m": 0.2, "outer_atoms_move_out_from_slab_middle_A": {"La": -0.25, "Sb": -0.04}}, "structure": {"cell": {"a": 6.339, "b": 9.657, "c": 6.412}, "sites": [["Ca", "2a", 0, 0, 0], ["La", "2c", 0.5, 0, 0.5], ["Sb", "8m", 0.25, 0.25, 0.239]], "relaxed_in": "r²SCAN+rVV10", "starting_structure": "a calculated one from the Alexandria database", "slab": {"atoms": 36, "thickness_A": 15.9, "surface_cell": {"a": 5.78, "b": 12.82, "gamma": 90.0}}}, "ground_state": {"method": "r²SCAN+rVV10", "program": "dft", "energy_above_hull_meV_per_atom": 107, "magnetic_order": "none"}, "notes_on_the_results": {"notes": ["The final run, on a finer mesh than the relaxation's, leaves forces of up to 0.10 eV/Å, so the moves are rough.", "Another cut of this face gives 0.58 J/m², as the mean of its two sides."]}, "run_times": {"this_property": ["The learned potential PET-OMat, first guess at the structure, which DFT may not use (6 atoms): 10 s on 4 vCPUs (AMD EPYC).", "The learned potential PET-OMat, screening and relaxations of candidate slabs, 3 runs (at most 112 atoms): from 35 s (1 face) to 3.6 min (13 faces) on 16 vCPUs, summing to 4.8 min.", "r²SCAN+rVV10 relaxation in a fixed cell, 4 runs (cell with vacuum): from 60 s (24 atoms, 24 k-points, 6 steps) to 3.4 min (24 atoms, 35 k-points, 6 steps) on 16 vCPUs (Intel Xeon), summing to 8.4 min.", "r²SCAN+rVV10 single point, 8 runs: from 21 s (12 atoms, 594 k-points) to 1.7 min (36 atoms, 50 k-points, cell with vacuum) on 16 vCPUs, summing to 6.7 min.", "Together these used 5.3 vCPU-hours.", "These runs were for 4 cuts of its faces together."]}}